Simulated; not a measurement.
{"formula": "PdSeO3", "space_group": "C2/m", "property": "effective masses", "method": {"name": "r²SCAN+rVV10 without spin–orbit coupling or phonons, as the bare bands' conductivity masses, averaged over each edge's carriers at 300 K", "program": "The DFT code and BoltzTraP2 26.3.1"}, "notes": ["The layers lie in the ab plane.", "A carrier's mass is the harmonic mean over directions.", "The distance to the next band is the least at one k-point, among the states within 0.1 eV of the edge."], "caution": "Some of these results are doubtful; see the notes after them.", "structure": {"cell": {"a": 6.582, "b": 7.082, "c": 7.017, "beta": 117.35}, "sites": [["Pd", "4e", 0.25, 0.25, 0], ["Se", "4i", 0.1691, 0, 0.3556], ["O", "4i", 0.1136, 0, 0.8655], ["O", "8j", 0.2244, 0.3083, 0.7096]], "relaxed_in": "r²SCAN+rVV10", "starting_structure": "a calculated one from the Materials Project"}, "values": {"electron_mass_mₑ": 1.2, "electron_masses_by_direction_mₑ": {"along b": 0.73, "at 19° from a": 0.93, "at 19° from the normal to the ab plane": 7.1}, "electron_mass_within_layers_mₑ": 0.85, "electron_density_of_states_mass_mₑ": 2.0, "effective_density_of_conduction_states_at_300_K_per_cm3": 6.9e+19, "conduction_bottom_at": "Γ", "distance_to_the_next_conduction_band_eV": 1.35, "hole_mass_mₑ": 2.1, "hole_masses_by_direction_mₑ": {"along a": 0.9, "along b": 3.6, "normal to the ab plane": 37}, "hole_mass_within_layers_mₑ": 1.4, "hole_density_of_states_mass_mₑ": 4.7, "effective_density_of_valence_states_at_300_K_per_cm3": 2.6e+20, "valence_top_at": "Γ", "distance_to_the_next_valence_band_eV": 0.5}, "ground_state": {"method": "r²SCAN+rVV10", "program": "dft", "energy_above_hull_meV_per_atom": 7, "magnetic_order": "none"}, "notes_on_the_results": {"notes": ["The gap of these bands, 0.73 eV, is well under HSE06's with spin–orbit coupling, 2.17, so their edges may be other states than the real ones, or have other shapes.", "The remaining notes are on the crystal's structure and ground state.", "In our tests on compounds of Rh, Ir, Pd, Pt or Au with oxygen or a halogen, so narrow a gap in r²SCAN+rVV10 was typically 45 to 65% narrower than HSE06's, which may itself be too wide."], "on_the_method": {"known_error": "These bands' gap is far from HSE06's, which our tests don't cover, and a light band's mass can then be off by a factor of two or more."}}, "run_times": {"this_property": ["r²SCAN+rVV10 single point with band energies, 5 runs (10 atoms, 144 k-points): from 7 s (bands at 109 k-points) to 11 s (bands at 320 k-points) on 16 vCPUs (AMD EPYC), summing to 48 s.", "BoltzTraP2, band interpolation and Boltzmann transport (10 atoms, 3 bands, 621 irreducible k-points): 9 s on 4 vCPUs (AMD EPYC).", "Together these used 13 vCPU-minutes."]}}